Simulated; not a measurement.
{"formula": "RbTaI6", "space_group": "F-43m", "property": "spin–orbit splittings at the band edges", "method": {"name": "r²SCAN with spin–orbit coupling", "program": "dft", "known_error": "In our tests on 11 semiconductors with no atom heavier than tellurium, r²SCAN's split-off energies were typically 5% under the measured ones (in Carrier and Wei, arXiv:cond-mat/0403409), while its gaps are usually too narrow, and its spin splittings have had only one test against measurement (Sakano et al., arXiv:1205.3005)."}, "notes": ["The bands, and so the gap, were made self-consistent with spin–orbit coupling, with no atom moved.", "The remaining notes are on the crystal's structure and ground state.", "With spin–orbit coupling a gap in r²SCAN+rVV10 is usually too narrow, so it needn't be nearer the real one than the gap without."], "caution": "Some of these results are doubtful; see the notes after them.", "structure": {"cell": {"a": 11.304}, "sites": [["Rb", "4a", 0, 0, 0], ["Ta", "4c", 0.25, 0.25, 0.25], ["I", "24g", 0.0066, 0.25, 0.25]], "relaxed_in": "r²SCAN+rVV10", "starting_structure": "a calculated one, made by putting other elements into a structure from the Materials Project or the Crystallography Open Database and relaxing it with the learned potential PET-OMat"}, "values": {"r²SCAN_gap_without_the_coupling_eV": 1.05, "r²SCAN_gap_with_the_coupling_eV": 0.85, "valence_top_at": "Γ", "conduction_bottom_at": "Γ", "valence_spin_splitting_meV": 0, "conduction_spin_splitting_meV": 0}, "ground_state": {"method": "r²SCAN+rVV10", "program": "dft", "energy_above_hull_meV_per_atom": 43, "magnetic_order": "none"}, "notes_on_the_results": {"notes": ["Without the coupling, the valence edge at Γ is a threefold level. With it, the second pair of levels there lies under 1 meV lower than the first, and the third 234 meV lower. The closest fit to one threefold level has a split-off energy of 234 meV. That doesn't count as a value, since without the coupling another level lies 426 meV lower, and the coupling here may be strong enough to mingle the two.", "Without the coupling, the conduction edge isn't a threefold level that lies clear of the other bands, so it gets no split-off energy.", "Spins at the valence edge: the band's two branches lie within 1 meV of each other. At Γ the level is fourfold, or nearly, so no one linear coefficient describes it.", "Spins at the conduction edge: the band's two branches lie within 1 meV of each other. At Γ the level is fourfold, or nearly, so no one linear coefficient describes it.", "The remaining notes are on the crystal's structure and ground state.", "The crystal lies 43 meV per atom above another structure of this formula, one built by analogy with a form of CsTaI₆, in space group C2/c.", "At its size, the gap in r²SCAN+rVV10 is typically 20 to 40% too narrow, by our tests, and can be under half the real one."]}, "run_times": {"this_property": ["r²SCAN single point, 2 runs (8 atoms): 10 s (3×3×3 k-mesh) and 11 s (5×5×5 k-mesh) on 4 vCPUs (Intel Xeon).", "r²SCAN single point with band energies, 2 runs (8 atoms, 3×3×3 k-mesh): 10 s (bands at 6 k-points) and 15 s (bands at 21 k-points) on 4 vCPUs (Intel Xeon).", "r²SCAN+SOC single point with band energies (8 atoms, 3×3×3 k-mesh, with a search for the band edges over many further k-points): 23 s on 16 vCPUs (Intel Xeon).", "Together these used 9.2 vCPU-minutes."]}}